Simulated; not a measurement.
{"formula": "NaBa3Ru2O9", "space_group": "P6_3/mmc", "property": "plasma frequency and Fermi velocity", "method": {"name": "r²SCAN", "program": "The DFT code and BoltzTraP2 26.3.1", "known_error": "In our tests on 28 metals, its plasma frequencies missed the measured ones by 13% in the median and were mostly too high, most of all in the magnets Fe and FeSn, at 1.7 and 2.6 times the measured."}, "notes": ["BoltzTraP2 interpolated the bands from 120 irreducible k-points. The sums over the Fermi surface are at 300 K, without spin–orbit coupling. The plasma frequency is Drude's, unscreened. All electrons are taken to have one mean free path λ, which isn't calculated. Correlations that make electrons heavier are left out.", "These are the figures of the magnetic order that is given, and can change much with that order.", "The remaining notes are on the crystal's structure and ground state.", "Without a U, r²SCAN can turn an insulating oxide or halide with moments into a metal.", "r²SCAN can give a metal moments that are too large, or that the real one lacks, and can choose the wrong order."], "caution": "Some of these results are doubtful; see the notes after them.", "values": {"plasma_frequency_eV": 0.44, "rms_fermi_velocity_1e5_m_per_s": 0.7, "resistivity_times_mean_free_path_1e-16_ohm_m2": 192, "lowest_plasma_frequency_eV": 0.04, "highest_plasma_frequency_eV": 0.54, "resistivity_times_mean_free_path_along_best_axis_1e-16_ohm_m2": 129, "resistivity_times_mean_free_path_along_worst_axis_1e-16_ohm_m2": null}, "structure": {"cell": {"a": 5.865, "c": 14.484}, "sites": [["Na", "2a", 0, 0, 0], ["Ba", "2b", 0, 0, 0.25], ["Ba", "4f", "1/3", "2/3", 0.0913], ["Ru", "4f", "1/3", "2/3", 0.6549], ["O", "6h", 0.5174, 0.0348, 0.25], ["O", "12k", 0.1774, 0.3548, 0.5899]], "relaxed_in": "r²SCAN", "starting_structure": "a measured one from the Crystallography Open Database"}, "ground_state": {"method": "r²SCAN", "program": "dft", "energy_above_hull_meV_per_atom": 0, "magnetic_order": "antiferromagnetic"}, "notes_on_the_results": {"notes": ["The plasma frequency is 0.54 eV in the ab plane and 0.04 along c, with a root mean square of 0.44. On their own k-mesh, these sums have 0.22 states per eV and atom at the Fermi level.", "The resistivity times λ is 129 × 10⁻¹⁶ Ω m² in the ab plane and 15000 along c, with a harmonic mean of 192. A product of over 999 isn't given as a value, since it is only rough, and the k-mesh's noise can make it far too low.", "A plasma frequency under 0.2 eV may be mostly the k-mesh's noise.", "The remaining notes are on the crystal's structure and ground state.", "The Ru ions lie on a symmetry axis and, by a rough count from the net moment, may have their d level partly filled. Uniform strains that split it led to no clearly lower state, but no run started from a Jahn–Teller distortion that alternates from ion to ion. So r²SCAN could have missed a gap that needs such a distortion, or an order of the orbitals or charges.", "The ground state's Fermi level lies about 0.1 eV below a gap of about 0.9 eV, with 2 holes between them for every 30 atoms.", "The ground state leaves out spin–orbit coupling, which is strong on Ru, and can change or remove the moments, and with them the order and any gap."]}, "run_times": {"this_property": ["r²SCAN single point with band energies, 5 runs (30 atoms, 400 k-points, spin-polarised): from 57 s (bands at 30 k-points) to 5.7 min (bands at 320 k-points) on 16 vCPUs (AMD EPYC), summing to 15 min.", "BoltzTraP2, band interpolation and Boltzmann transport, 3 runs (30 atoms, 10 bands): from 3 s (30 irreducible k-points) to 4 s (120 irreducible k-points) on 4 vCPUs (AMD EPYC), summing to 10 s.", "Together these used 3.9 vCPU-hours."]}}